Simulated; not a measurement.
{"formula": "LiSrBrCl2", "space_group": "P2_1/m", "property": "orbital make-up of the electronic states", "method": {"name": "r²SCAN+rVV10, with Löwdin's projections of the states", "program": "our DFT code", "known_error": "In our tests on 61 crystals, our DFT code and VASP agreed within 0.05 eV on a centre and 1 point on a share nine times in ten, but another choice of orbitals often changes a share by 10 to 60% of itself, and typically moves a centre by 0.1 eV, or by 0.3 for an early metal's d and 0.7 for a metal's p."}, "notes": ["Our DFT code projects the states on free atoms' orbitals, made orthogonal by Löwdin's method, and our own script averages over energy, so counts and shares are approximate.", "A shell's centre is the mean energy of the middle 80% of its filled states, over all its element's atoms, and its marks are the means around their 10% and 90% points. Its count includes its share of the bonds, so a formally empty shell has one too.", "Energies are from the valence-band top, and states are counted down to −17 eV. A shell may have gaps between its marks, so its centre is a mean and needn't be a level. Weight in a distant band can pull a mark far out, and the centre too.", "The shares of the highest filled and the lowest empty state are means over any states that are degenerate with them. Those within 0.3 eV can differ, since a flatter band nearby can outweigh that state.", "The empty d shell of Sr is projected on for the shares, and not for the counts.", "The d shell of Sr is wide enough to take in part of the neighbours' states, so its weight in the filled states can be too high.", "These states are calculated without spin–orbit coupling, which would split Br 4p.", "The remaining notes are on the crystal's structure and ground state.", "The gap of a halide in r²SCAN+rVV10 is typically 25 to 35% too narrow, by our tests."], "caution": "Some of these results are doubtful; see the notes after them.", "structure": {"cell": {"a": 7.608, "b": 4.865, "c": 7.7, "beta": 104.33}, "sites": [["Li", "2e", 0.0016, 0.25, 0.1682], ["Sr", "2e", 0.5737, 0.25, 0.7524], ["Br", "2e", 0.6579, 0.25, 0.1677], ["Cl", "2e", 0.3072, 0.25, 0.4082], ["Cl", "2e", 0.9678, 0.25, 0.8413]], "relaxed_in": "r²SCAN+rVV10", "starting_structure": "a calculated one from the Alexandria database"}, "values": {"filled_shells": {"Br 4p": {"electrons_per_atom": 5.8, "centre_eV": -0.91, "lower_mark_eV": -1.9, "upper_mark_eV": -0.2}, "Cl 3p": {"electrons_per_atom": 5.8, "centre_eV": -1.32, "lower_mark_eV": -2.3, "upper_mark_eV": -0.3}}, "shares_within_0.3_eV_of_the_valence_band_top_percent": {"Cl 3p": 58, "Br 4p": 39, "Sr 4d": 2, "the rest": 1}, "shares_within_0.3_eV_of_the_conduction_band_bottom_percent": {"Sr 4d": 17, "Cl 3p": 2, "Br 4p": 2, "the rest": 79}, "shares_of_the_highest_filled_state_percent": {"Cl 3p": 66, "Br 4p": 33, "the rest": 1}, "shares_of_the_lowest_empty_state_percent": {"Sr 4d": 1, "the rest": 99}}, "ground_state": {"method": "r²SCAN+rVV10", "program": "our DFT code", "energy_above_hull_meV_per_atom": 81, "magnetic_order": "none"}, "notes_on_the_results": {"notes": ["The rest of the states lies in shells that aren't named, such as most elements' outer s, or in no orbital, as between the atoms. At the conduction-band bottom it is so large that the named shells are a poor description. Most metals' empty p shells aren't projected on, so their neighbours' counts and shares take in part of that weight."]}, "run_times": {"this_property": ["Our DFT code, r²SCAN+rVV10 single point with density of states, 2 runs (10 atoms, 80 k-points, 768-point k-mesh for the density of states): 26 to 33 s each on 16 vCPUs (Intel Xeon).", "Of these, the runs added for the analysis of the shells (methods run: r²SCAN+rVV10) used 8.8 vCPU-minutes.", "Of these, the runs added for the analysis of the band edges (methods run: r²SCAN+rVV10) used 6.9 vCPU-minutes.", "A calculation may also rest on runs that weren't added for it."]}}